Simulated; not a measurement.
{"formula": "Rb2YbMgSb2", "space_group": "P-4m2", "property": "electric field gradients and quadrupole couplings", "method": {"name": "r²SCAN+rVV10", "program": "dft", "known_error": "In our tests on 74 crystals, 83 quadrupole couplings of various elements lay typically 10% from the measured ones, and within 25% four times in five, though small ones can be far off."}, "notes": ["The gradients are for atoms at rest. Vzz is the tensor's principal value of largest size. A coupling is the size of eQVzz/h, for the isotope's tabulated quadrupole moment Q (Stone, IAEA, INDC(NDS)-0833, 2021).", "Spin–orbit coupling is left out, which can move the gradients at and beside Yb and Sb. In our tests it moved some heavy elements' by next to nothing, and Bi's in Bi₂Se₃ by over half.", "The remaining notes are on the crystal's structure and ground state.", "r²SCAN binds trivalent Yb too weakly, by about 0.6 eV for each Yb atom beyond its usual error, and divalent YbCl₂ by 0.4, in our tests against measurement.", "r²SCAN puts ytterbium's filled 4f states too high, so the real gap may be much wider than r²SCAN's.", "The ground state's two gaps alone don't show whether spin–orbit coupling has inverted the bands.", "With spin–orbit coupling a gap in r²SCAN+rVV10 is usually too narrow, unless the bands are inverted, so it needn't be nearer the real one than the gap without."], "structure": {"cell": {"a": 5.053, "c": 8.525}, "sites": [["Rb", "2g", 0, 0.5, 0.3593], ["Yb", "1a", 0, 0, 0], ["Mg", "1b", 0.5, 0.5, 0], ["Sb", "2g", 0, 0.5, 0.8039]], "relaxed_in": "r²SCAN+rVV10", "starting_structure": "a calculated one from the Open Quantum Materials Database"}, "values": {"sites": {"Rb": {"Vzz_1e21_V_per_m2": -0.89, "asymmetry": 0.13, "isotope": "87Rb", "quadrupole_coupling_size_MHz": 2.88, "highest_NQR_line_MHz": 1.45}, "Yb": {"Vzz_1e21_V_per_m2": null}, "Mg": {"Vzz_1e21_V_per_m2": 0.77, "asymmetry": 0.0, "isotope": "25Mg", "quadrupole_coupling_size_MHz": 3.72, "highest_NQR_line_MHz": 1.12}, "Sb": {"Vzz_1e21_V_per_m2": -17.6, "asymmetry": 0.67, "Vzz_axis": "at right angles to c", "isotope": "121Sb", "quadrupole_coupling_size_MHz": 231, "highest_NQR_line_MHz": 64.5}}}, "ground_state": {"method": "r²SCAN+rVV10", "program": "dft", "energy_above_hull_meV_per_atom": 0, "magnetic_order": "none"}, "notes_on_the_results": {"notes": ["In 10²¹ V/m², Vzz comes out as +3.28 (asymmetry 0.00) at Yb. That isn't given as a value, since the f shell may be partly filled, and this calculation can't be relied on for which of its orbitals are filled.", "By Löwdin's projections, Sb's p orbital along the axis of Vzz holds 1.54 electrons, and the two across it 1.45 each on average. These counts move charge from anions to cations, so they compare only between sites with like neighbours, and to about 0.03 electron. In our tests an imbalance of under 0.2 electron followed the gradient poorly."]}, "run_times": {"this_property": ["r²SCAN+rVV10 single point with electric field gradients (6 atoms, 192 k-points): 34 s on 4 vCPUs (Intel Xeon).", "r²SCAN+rVV10 single point (6 atoms, 192 k-points): 34 s on 4 vCPUs (Intel Xeon).", "Together these used 4.5 vCPU-minutes."]}}